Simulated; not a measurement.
{"formula": "BiCuTeO6", "space_group": "P4_2nm", "property": "Bader charges", "method": {"name": "r²SCAN+U (U = 3 eV on Cu), with Bader's analysis of the density", "program": "our DFT code", "known_error": "In our tests on over 100 crystals, our DFT code's and VASP's mean charges of an element differed by 0.01 e in the median, and by about 0.3 e at most, in perchlorates, where our DFT code's match a calculation with all the electrons."}, "notes": ["A Bader charge is not an oxidation state: in a salt it's usually smaller, and in an alloy it also counts how the atoms share the space.", "Our own script averages the atoms' charges, and gives any maximum of the density on a bond between two like atoms of a non-metal or metalloid to those atoms.", "Electrons between the atoms, as in an electride, count as an atom's unless the density has a maximum there.", "The values leave out spin–orbit coupling.", "The remaining notes are on the crystal's structure and ground state.", "r²SCAN+U can choose the wrong magnetic order, or give one to a crystal that really has none."], "caution": "The crystal's structure or ground state is in some doubt; see the notes after the results.", "values": {"mean_charges_e": {"Bi": 2.33, "Cu": 1.33, "Te": 3.37, "O": -1.17}, "mean_basin_volumes_Å3": {"Bi": 14.8, "Cu": 9.3, "Te": 8.9, "O": 13.0}}, "structure": {"cell": {"a": 4.757, "c": 9.827}, "sites": [["Bi", "2a", 0, 0, 0], ["Cu", "2a", 0, 0, 0.3251], ["Te", "2a", 0, 0, 0.6665], ["O", "4c", 0.1795, 0.1795, 0.5109], ["O", "4c", 0.1984, 0.1984, 0.8143], ["O", "4c", 0.2146, 0.2146, 0.1703]], "relaxed_in": "r²SCAN+U (U = 3 eV on Cu)", "starting_structure": "a calculated one from the Alexandria database"}, "ground_state": {"method": "r²SCAN+U", "program": "our DFT code", "energy_above_hull_meV_per_atom": 101, "magnetic_order": "antiferromagnetic"}, "notes_on_the_results": {"notes": ["The remaining notes are on the crystal's structure and ground state.", "The crystal comes out as a metal with its U, which suits insulators: a U favours moments, and an order of charges or orbitals that would open a gap can be missed."]}, "run_times": {"this_property": ["Our DFT code, r²SCAN+U single point with Bader charges (36 atoms, 192 k-points, spin-polarised): 3.4 min on 16 vCPUs (AMD EPYC)."]}}